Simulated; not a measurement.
{"material": "Al0.67Sc0.33N with Ti on 4.17% of the cation sites and C on 4.17% of the anion sites, stress-free", "series": ["Wurtzites with 2 Ti on cation sites and 2 C on anion sites, in a cell of 48 formula units, stress-free: the host changes", "Al0.67Sc0.33N with 2 X on cation sites and 2 C on anion sites, in a cell of 48 formula units, stress-free: the element X changes", "Al0.67Sc0.33N with n Ti on cation sites and n C on anion sites, in a cell of 48 formula units, stress-free: the number n changes"], "method": "Plane-wave PAW DFT in our DFT code, with static nuclei, in a neutral periodic cell of 48 formula units, Al30Sc16Ti2C2N46. Structures were searched with the learned potential PET-MAD, which also proposed the steps, and relaxed on r²SCAN+rVV10's forces at the k-point (¼, ¼, ¼). Values in r²SCAN, PBEsol and LDA are each relaxed again in that functional, on its own lattice, and HSE06's are single points on the r²SCAN+rVV10 structures. Energies, gaps and charges are taken on four k-points that include Γ, after a search for lower electronic states, which also tries spin in the main method, and in the others if the gap is narrow. A gap is between the last filled and the first empty level there, a defect's included. The smooth cutoff is centred at 570 eV, or 510 eV in HSE06. The cell's size and c/a are free, and it keeps its hexagonal or cubic shape. The cations are in one fixed quasi-random arrangement. Coordinations are Hoppe's effective ones, with their weighted bond lengths. PET-MAD tried each compensating vacancy or guest anion on each site in turn, separately in each stress-free phase. The layered structure is the wurtzite's own cell, relaxed with each column's mean buckling held at zero, so it needn't be a minimum. Rock salt and zinc blende have a quasi-random arrangement of their own. Two cells' levels are lined up by the mean electrostatic potential at their N atoms. There is no vibrational, surface or interface energy.", "known_errors": ["The checks against measurements give mean differences, for r²SCAN+rVV10 unless another method is named. Our marks were set beforehand. A value's is in brackets, and changes between compositions or stresses have to be within 50% of their size, with 80% going the right way.", "The lattice constant a, against AlScN and GaScN films: 0.8% off on 13 values (mark 1%); the changes are 31% off; 9 of 9 go the right way. This met our marks.", "The ratio c/a, against AlScN, AlBN, GaScN and ZnMgO films: 0.9% off on 20 values (mark 1.5%); the changes are 33% off; 12 of 12 go the right way. This met our marks.", "The HSE06 gap, against AlScN, AlBN, AlYN and ZnMgO films: 12% off on 13 values (mark 10%); the changes are 39% off; 7 of 8 go the right way. This missed our marks.", "The dopant's share past which rock salt is lower than wurtzite, against where it first appears in films: 33% off on 4 values (mark 25%). This missed our marks. It's 49% against 35 to 40% in AlScN, 37% against 58% in ZnMgO, and 19% against 30% in AlCrN.", "Other dopants weren't checked, nor the effects of vacancies or strain.", "VASP's r²SCAN+rVV10 differs by 1% on 7 energies (of 339 meV per formula unit on average).", "In undoped crystals, on 33 energies (of 350 meV per formula unit on average), the differences from the RPA are 3% for r²SCAN+rVV10, 5% for r²SCAN, 9% for PBEsol, 6% for LDA and 4% for HSE06.", "A doped cell's stress-free phases are searched twice, the second time harder. So a lower form may remain.", "Another quasi-random arrangement of the dopants changed 36 energies between phases by 5% on average, and 27 meV per formula unit at most."], "energy_over_the_wurtzite_phase_meV_per_formula_unit": {"layered hexagonal (held flat)": {"r²SCAN+rVV10": 68.3, "r²SCAN": 78.5, "PBEsol": 34.1, "LDA": 24.6, "HSE06": 67.5, "methods_agree_on_the_sign": "yes"}, "rock salt": {"r²SCAN+rVV10": 92.7, "r²SCAN": 138.0, "PBEsol": 17.6, "LDA": -5.1, "HSE06": 101.3, "methods_agree_on_the_sign": "no"}, "zinc blende": {"r²SCAN+rVV10": 118.5, "r²SCAN": 116.3, "PBEsol": 114.2, "LDA": 120.3, "HSE06": 120.8, "methods_agree_on_the_sign": "yes"}}, "lowest_of_these": {"r²SCAN+rVV10": "wurtzite", "r²SCAN": "wurtzite", "PBEsol": "wurtzite", "LDA": "rock salt", "HSE06": "wurtzite"}, "changes": {"from": "AlN with Sc on 33.3% of the cation sites, stress-free", "the layered hexagonal (held flat) phase's energy over the wurtzite phase's, in meV per formula unit": {"r²SCAN+rVV10": -7.3, "r²SCAN": -7.8, "PBEsol": -6.6, "LDA": -6.4, "HSE06": -6.6, "methods_agree_on_the_sign": "yes"}, "the rock salt phase's energy over the wurtzite phase's, in meV per formula unit": {"r²SCAN+rVV10": -9.2, "r²SCAN": -9.4, "PBEsol": -8.8, "LDA": -8.4, "HSE06": -7.7, "methods_agree_on_the_sign": "yes"}, "the zinc blende phase's energy over the wurtzite phase's, in meV per formula unit": {"r²SCAN+rVV10": 14.9, "r²SCAN": 14.2, "PBEsol": 15.3, "LDA": 17.1, "HSE06": 13.9, "methods_agree_on_the_sign": "yes"}, "the wurtzite phase's gap, in eV": {"r²SCAN+rVV10": -0.64, "r²SCAN": -0.67, "PBEsol": -0.53, "LDA": -0.53, "HSE06": -0.74, "methods_agree_on_the_sign": "yes"}, "the wurtzite phase's last filled and first empty levels, in eV": {"HSE06": [0.62, -0.13]}}, "phases": {"wurtzite": {"search": "PET-MAD relaxed 171 starts, of which 171 kept this phase, and r²SCAN+rVV10 refined 18.", "r²SCAN+rVV10": {"a_A": 3.284, "c_A": 4.965, "c_over_a": 1.512, "mean_u": 0.3995, "least_and_most_buckling_of_a_column_A": [0.29, 0.6], "volume_per_cation_site_A3": 23.19, "by_element": {"Al": {"coordination": 4.0, "bond_A": 1.911, "bader_charge_e": 2.49}, "Sc": {"coordination": 4.0, "bond_A": 2.084, "bader_charge_e": 1.88}, "Ti": {"coordination": 4.0, "bond_A": 1.957, "bader_charge_e": 1.94}, "N": {"coordination": 3.8, "bond_A": 1.95, "bader_charge_e": -2.26}, "C": {"coordination": 3.9, "bond_A": 2.019, "bader_charge_e": -2.4}}}, "r²SCAN": {"a_A": 3.286, "c_A": 4.986}, "PBEsol": {"a_A": 3.292, "c_A": 4.934}, "LDA": {"a_A": 3.27, "c_A": 4.875}, "gap_eV": {"r²SCAN+rVV10": 3.06, "r²SCAN": 3.08, "PBEsol": 2.66, "LDA": 2.61, "HSE06": 3.84}, "lowest_sites_found": [{"what": "C", "bonded_sites": ["Al", "Sc", "Sc", "Ti"], "nearest_dopant_A": 2.0}, {"what": "C", "bonded_sites": ["Al", "Al", "Al", "Ti"], "nearest_dopant_A": 2.0}]}, "layered hexagonal (held flat)": {"r²SCAN+rVV10": {"a_A": 3.439, "c_A": 4.302, "c_over_a": 1.251, "mean_u": 0.5, "least_and_most_buckling_of_a_column_A": [0.0, 0.0], "volume_per_cation_site_A3": 22.03, "by_element": {"Al": {"coordination": 4.5, "bond_A": 1.98, "bader_charge_e": 2.51}, "Sc": {"coordination": 4.9, "bond_A": 2.115, "bader_charge_e": 1.87}, "Ti": {"coordination": 4.7, "bond_A": 2.016, "bader_charge_e": 1.96}, "N": {"coordination": 4.5, "bond_A": 2.018, "bader_charge_e": -2.27}, "C": {"coordination": 4.7, "bond_A": 2.05, "bader_charge_e": -2.34}}}, "r²SCAN": {"a_A": 3.443, "c_A": 4.309}, "PBEsol": {"a_A": 3.443, "c_A": 4.288}, "LDA": {"a_A": 3.417, "c_A": 4.247}, "gap_eV": {"r²SCAN+rVV10": 1.43, "r²SCAN": 1.45, "PBEsol": 1.05, "LDA": 1.0, "HSE06": 2.2}, "last_filled_and_first_empty_levels'_shifts_from_the_wurtzite_phase_eV": {"HSE06": [0.96, -0.67]}}, "rock salt": {"search": "PET-MAD relaxed 171 starts, of which 171 kept this phase, and r²SCAN+rVV10 refined 18.", "r²SCAN+rVV10": {"a_A": 4.229, "volume_per_cation_site_A3": 18.91, "by_element": {"Al": {"coordination": 5.8, "bond_A": 2.075, "bader_charge_e": 2.52}, "Sc": {"coordination": 5.9, "bond_A": 2.167, "bader_charge_e": 1.89}, "Ti": {"coordination": 5.5, "bond_A": 2.076, "bader_charge_e": 2.0}, "N": {"coordination": 5.8, "bond_A": 2.103, "bader_charge_e": -2.28}, "C": {"coordination": 5.7, "bond_A": 2.083, "bader_charge_e": -2.52}}}, "r²SCAN": {"a_A": 4.235}, "PBEsol": {"a_A": 4.226}, "LDA": {"a_A": 4.191}, "gap_eV": {"r²SCAN+rVV10": 1.23, "r²SCAN": 1.25, "PBEsol": 0.79, "LDA": 0.72, "HSE06": 1.98}, "last_filled_and_first_empty_levels'_shifts_from_the_wurtzite_phase_eV": {"HSE06": [0.73, -1.13]}, "lowest_sites_found": [{"what": "C", "bonded_sites": ["Al", "Al", "Al", "Al", "Al", "Ti"], "nearest_dopant_A": 2.1}, {"what": "C", "bonded_sites": ["Al", "Al", "Sc", "Sc", "Sc", "Ti"], "nearest_dopant_A": 2.1}]}, "zinc blende": {"search": "PET-MAD relaxed 171 starts, of which 171 kept this phase, and r²SCAN+rVV10 refined 18.", "r²SCAN+rVV10": {"a_A": 4.548, "volume_per_cation_site_A3": 23.52, "by_element": {"Al": {"coordination": 4.0, "bond_A": 1.917, "bader_charge_e": 2.48}, "Sc": {"coordination": 4.0, "bond_A": 2.076, "bader_charge_e": 1.87}, "Ti": {"coordination": 4.0, "bond_A": 1.951, "bader_charge_e": 1.91}, "N": {"coordination": 3.8, "bond_A": 1.956, "bader_charge_e": -2.24}, "C": {"coordination": 4.0, "bond_A": 1.982, "bader_charge_e": -2.55}}}, "r²SCAN": {"a_A": 4.555}, "PBEsol": {"a_A": 4.548}, "LDA": {"a_A": 4.511}, "gap_eV": {"r²SCAN+rVV10": 2.65, "r²SCAN": 2.67, "PBEsol": 2.26, "LDA": 2.24, "HSE06": 3.37}, "last_filled_and_first_empty_levels'_shifts_from_the_wurtzite_phase_eV": {"HSE06": [-0.14, -0.6]}, "lowest_sites_found": [{"what": "C", "bonded_sites": ["Al", "Al", "Al", "Ti"], "nearest_dopant_A": 2.0}, {"what": "C", "bonded_sites": ["Al", "Al", "Al", "Ti"], "nearest_dopant_A": 2.0}]}}, "r²SCAN+rVV10_structure_of_the_wurtzite_phase": {"cell_A": [[9.853, 0.0, 0.0], [0.0, 11.378, 0.0], [0.0, 0.0, 9.93]], "fractional_positions": {"Al": "0.9999 0.0107 0.0028; 0.1672 0.2430 0.0029; 0.9981 0.1614 0.2528; 0.9944 0.0074 0.5055; 0.1532 0.2536 0.5026; 0.9978 0.1672 0.7541; 0.1660 0.4089 0.7583; 0.1584 0.9280 0.2579; 0.9911 0.4949 0.5136; 0.9956 0.6739 0.7500; 0.1607 0.9221 0.7506; 0.3338 0.1697 0.2633; 0.5070 0.4071 0.2602; 0.5112 0.2483 0.5008; 0.3408 0.4958 0.0089; 0.5015 0.7467 0.9981; 0.5100 0.9197 0.2592; 0.5130 0.7509 0.5078; 0.5045 0.9123 0.7478; 0.8332 0.2447 0.0005; 0.6696 0.1607 0.2584; 0.6736 0.9975 0.5056; 0.8326 0.2447 0.5046; 0.6735 0.1610 0.7492; 0.6590 0.4981 0.0000; 0.8373 0.9240 0.2595; 0.6728 0.5033 0.5043; 0.8281 0.7520 0.5089; 0.6711 0.6716 0.7548; 0.8391 0.9237 0.7481", "Sc": "0.1600 0.4104 0.2341; 0.9973 0.4978 0.9721; 0.1654 0.7571 0.9992; 0.1581 0.7555 0.4869; 0.3342 0.9991 0.0048; 0.5022 0.2525 0.0008; 0.3379 0.9996 0.4854; 0.3311 0.1643 0.7343; 0.5024 0.4169 0.7401; 0.3428 0.6691 0.2449; 0.3291 0.4924 0.4861; 0.3317 0.6668 0.7421; 0.6695 0.9994 0.9958; 0.8286 0.4095 0.2510; 0.8323 0.7592 0.9903; 0.6673 0.6682 0.2448", "Ti": "0.9897 0.6676 0.2528; 0.8264 0.4115 0.7432", "N": "0.9966 0.0041 0.1957; 0.1658 0.2300 0.1950; 0.9940 0.1676 0.4447; 0.1417 0.4116 0.4435; 0.0000 0.0068 0.6951; 0.1493 0.2528 0.6933; 0.9999 0.1730 0.9459; 0.1836 0.4063 0.9586; 0.9889 0.5082 0.1852; 0.9778 0.6562 0.4518; 0.1501 0.9329 0.4464; 0.1527 0.7604 0.7048; 0.9987 0.6721 0.9401; 0.1548 0.9321 0.9422; 0.3387 0.0036 0.2268; 0.5035 0.2437 0.2143; 0.3315 0.1864 0.4586; 0.5200 0.4107 0.4541; 0.3350 0.9840 0.6985; 0.5181 0.2410 0.6921; 0.3266 0.1698 0.9438; 0.4989 0.4256 0.9471; 0.3479 0.4867 0.2083; 0.5064 0.7683 0.1871; 0.3487 0.6744 0.4611; 0.5220 0.9092 0.4486; 0.3187 0.4894 0.6933; 0.5163 0.7529 0.6970; 0.3420 0.6578 0.9626; 0.5007 0.9027 0.9370; 0.6708 0.0011 0.2077; 0.8330 0.2341 0.1926; 0.6715 0.1613 0.4500; 0.8291 0.4108 0.4656; 0.6699 0.9984 0.6994; 0.8344 0.2400 0.6949; 0.6768 0.1703 0.9381; 0.8123 0.4055 0.9416; 0.6548 0.4911 0.1911; 0.8387 0.7657 0.2012; 0.6706 0.6658 0.4548; 0.8369 0.9173 0.4531; 0.6766 0.5139 0.6945; 0.8320 0.7578 0.7042; 0.6588 0.6590 0.9484; 0.8489 0.9315 0.9363", "C": "0.1540 0.7568 0.2226; 0.9962 0.4992 0.7194"}}, "run_times": ["one phase's search with PET-MAD, and its r²SCAN+rVV10 relaxations in our DFT code, 6 runs (96 atoms): 413 to 2,441 s each on 8 vCPUs (AMD EPYC, Intel Xeon).", "one route's r²SCAN+rVV10 relaxations and elastic bands in our DFT code, with starts and steps from PET-MAD (96 atoms): 1,070 s on 8 vCPUs (Intel Xeon).", "r²SCAN+rVV10 single points in our DFT code, with a search for lower electronic states and Bader charges (96 atoms): 624 s on 8 vCPUs (AMD EPYC).", "the phases, bands and saddle relaxed again in r²SCAN, in our DFT code, with steps from PET-MAD (96 atoms): 472 s on 8 vCPUs (AMD EPYC).", "r²SCAN single points in our DFT code, with a search for lower electronic states (96 atoms): 512 s on 8 vCPUs (AMD EPYC).", "the phases, bands and saddle relaxed again in PBEsol, in our DFT code, with steps from PET-MAD (96 atoms): 585 s on 8 vCPUs (AMD EPYC).", "PBEsol single points in our DFT code, with a search for lower electronic states (96 atoms): 151 s on 8 vCPUs (AMD EPYC).", "the phases, bands and saddle relaxed again in LDA, in our DFT code, with steps from PET-MAD (96 atoms): 951 s on 8 vCPUs (Intel Xeon).", "LDA single points in our DFT code, with a search for lower electronic states (96 atoms): 107 s on 8 vCPUs (Intel Xeon).", "HSE06 single points in our DFT code, with a search for lower electronic states (96 atoms): 55 s on one H100."]}